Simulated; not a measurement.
{"formula": "Hf5Mn4In", "space_group": "P4/mmm", "property": "plasma frequency and Fermi velocity", "method": {"name": "r²SCAN", "program": "The DFT code and BoltzTraP2 26.3.1", "known_error": "In our tests on 28 metals, its plasma frequencies missed the measured ones by 13% in the median and were mostly too high, most of all in the magnets Fe and FeSn, at 1.7 and 2.6 times the measured."}, "notes": ["BoltzTraP2 interpolated the bands from 1113 irreducible k-points. The sums over the Fermi surface are at 300 K, without spin–orbit coupling. The plasma frequency is Drude's, unscreened. All electrons are taken to have one mean free path λ, which isn't calculated. Correlations that make electrons heavier are left out.", "These are the figures of the magnetic order that is given, and can change much with that order.", "The remaining notes are on the crystal's structure and ground state.", "r²SCAN can give a metal moments that are too large, or that the real one lacks, and can choose the wrong order.", "r²SCAN's large moments on Mn made several metals' volumes over 5% too large in our tests."], "caution": "The crystal's structure or ground state is in some doubt; see the notes after the results.", "structure": {"cell": {"a": 3.197, "c": 17.42}, "sites": [["Hf", "1a", 0, 0, 0], ["Hf", "2g", 0, 0, 0.2053], ["Hf", "2g", 0, 0, 0.379], ["Mn", "2h", 0.5, 0.5, 0.1045], ["Mn", "2h", 0.5, 0.5, 0.2965], ["In", "1d", 0.5, 0.5, 0.5]], "relaxed_in": "r²SCAN", "starting_structure": "a calculated one from the Alexandria database"}, "values": {"plasma_frequency_eV": 3.18, "rms_fermi_velocity_1e5_m_per_s": 3.27, "resistivity_times_mean_free_path_1e-16_ohm_m2": 17.2, "lowest_plasma_frequency_eV": 0.73, "highest_plasma_frequency_eV": 3.86, "resistivity_times_mean_free_path_along_best_axis_1e-16_ohm_m2": 11.8, "resistivity_times_mean_free_path_along_worst_axis_1e-16_ohm_m2": 203}, "ground_state": {"method": "r²SCAN", "program": "dft", "energy_above_hull_meV_per_atom": 125, "magnetic_order": "antiferromagnetic", "kind_of_order_is_decided_in_this_method": false}, "notes_on_the_results": {"notes": ["The plasma frequency is 3.86 eV in the ab plane and 0.73 along c, with a root mean square of 3.18. On their own k-mesh, these sums have 0.64 states per eV and atom at the Fermi level.", "The resistivity times λ is 11.8 × 10⁻¹⁶ Ω m² in the ab plane and 203 along c, with a harmonic mean of 17.2.", "The remaining notes are on the crystal's structure and ground state.", "The magnetic order is undecided, since the lowest states are too close to rank with confidence."]}, "run_times": {"this_property": ["r²SCAN single point with band energies, 12 runs (20 atoms, 256 k-points, spin-polarised): from 42 s (bands at 36 k-points) to 5.5 min (bands at 320 k-points) on 16 vCPUs, summing to 40 min.", "BoltzTraP2, band interpolation and Boltzmann transport, 5 runs (20 atoms, 42 bands): from 5 s (36 irreducible k-points) to 16 s (1,113 irreducible k-points) on 4 vCPUs (AMD EPYC), summing to 42 s.", "Together these used 11 vCPU-hours."]}}